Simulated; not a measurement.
{"formula": "La8Ge5S", "space_group": "I-4", "property": "magnetic moments under pressure", "method": {"name": "r²SCAN, from cells of slightly less and more volume with the shape and atoms relaxed, at 0 K", "program": "dft", "known_error": "In our tests of r²SCAN on three strongly magnetic metals, the net moment's fall with pressure was within 12% of the measured one in two of them, but three times too small in YFe₂, and in 29 crystals whose d ln m/d ln V was 1 or more, another meta-GGA found no magnetic order in half, and typically differed by a factor of two in the rest."}, "caution": "Some of these results are doubtful; see the notes after them.", "structure": {"cell": {"a": 9.286, "c": 9.349}, "sites": [["La", "8g", 0.068, 0.3152, 0.9379], ["La", "8g", 0.0692, 0.1873, 0.3072], ["Ge", "2a", 0, 0, 0], ["Ge", "8g", 0.1251, 0.2477, 0.6242], ["S", "2c", 0, 0.5, 0.25]], "relaxed_in": "r²SCAN", "starting_structure": "a calculated one from the Alexandria database"}, "values": {"log_moment_slope_with_log_volume": null, "hydrostatic_bulk_modulus_GPa": 53.4}, "ground_state": {"method": "r²SCAN", "program": "dft", "energy_above_hull_meV_per_atom": 39, "magnetic_order": "ferromagnetic", "kind_of_order_is_decided_in_this_method": false}, "notes_on_the_results": {"notes": ["With 2% less and more volume (steps of 0.02 in ln V), and the shape and atoms relaxed, in the same magnetic order, the pressure changes by +1.11 and −1.03 GPa, which is a bulk modulus of 53.4 GPa. Each 1% of volume changes a by 0.31% and c by 0.38%.", "The integral of the spin density's size, which is 0.14 μB per atom, changes by −8.27% when squeezed and by +4.12% when stretched. Those make no single slope, as where the spin state changes. The squeezed side alone gives a d ln m/d ln V of 4.14 and the stretched side 2.06, and neither counts as a result.", "The remaining notes are on the crystal's structure and ground state.", "The magnetic order is undecided, since the lowest states are too close to rank with confidence. DFT often gives a metal weak moments that the real one lacks, so this one's may not be real."]}, "run_times": {"this_property": ["r²SCAN relaxation in a fixed cell, 5 runs (14 atoms, 6×6×6 k-mesh, spin-polarised): from 77 s (3 steps) to 2.2 min (4 steps) on 16 vCPUs (AMD EPYC), summing to 8.9 min."]}}